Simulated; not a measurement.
{"formula": "Sr2MnRh3Ge4", "space_group": "P-4m2", "property": "plasma frequency and Fermi velocity", "method": {"name": "r²SCAN", "program": "The DFT code and BoltzTraP2 26.3.1", "known_error": "In our tests on 28 metals, its plasma frequencies missed the measured ones by 13% in the median and were mostly too high, most of all in the magnets Fe and FeSn, at 1.7 and 2.6 times the measured."}, "notes": ["BoltzTraP2 interpolated the bands from 680 irreducible k-points. The sums over the Fermi surface are at 300 K, without spin–orbit coupling. The plasma frequency is Drude's, unscreened. All electrons are taken to have one mean free path λ, which isn't calculated. Correlations that make electrons heavier are left out.", "These are the figures of the magnetic order that is given, and can change much with that order.", "The remaining notes are on the crystal's structure and ground state.", "r²SCAN can give a metal moments that are too large, or that the real one lacks, and can choose the wrong order."], "caution": "The crystal's structure or ground state is in some doubt; see the notes after the results.", "values": {"plasma_frequency_eV": 3.93, "rms_fermi_velocity_1e5_m_per_s": 4.06, "resistivity_times_mean_free_path_1e-16_ohm_m2": 14.0, "lowest_plasma_frequency_eV": 2.18, "highest_plasma_frequency_eV": 4.56, "resistivity_times_mean_free_path_along_best_axis_1e-16_ohm_m2": 10.5, "resistivity_times_mean_free_path_along_worst_axis_1e-16_ohm_m2": 41.2, "spin_polarisation_of_current_percent": -3}, "structure": {"cell": {"a": 4.29, "c": 10.38}, "sites": [["Sr", "2g", 0, 0.5, 0.2532], ["Mn", "1a", 0, 0, 0], ["Rh", "1b", 0.5, 0.5, 0], ["Rh", "2g", 0, 0.5, 0.6213], ["Ge", "1c", 0.5, 0.5, 0.5], ["Ge", "1d", 0, 0, 0.5], ["Ge", "2g", 0, 0.5, 0.8699]], "relaxed_in": "r²SCAN", "starting_structure": "a calculated one from the Alexandria database"}, "ground_state": {"method": "r²SCAN", "program": "dft", "energy_above_hull_meV_per_atom": 131, "magnetic_order": "ferromagnetic", "kind_of_order_is_decided_in_this_method": false}, "notes_on_the_results": {"notes": ["The plasma frequency is 4.56 eV in the ab plane and 2.18 along c, with a root mean square of 3.93.", "The resistivity times λ is 10.5 × 10⁻¹⁶ Ω m² in the ab plane and 41.2 along c, with a harmonic mean of 14.0.", "The mean plasma frequency is 2.74 eV for the majority spin and 2.82 eV for the minority spin, which add in squares. In these sums the two spins have 0.39 and 0.29 states per eV and atom, with root-mean-square velocities of 3.74 and 4.45 × 10⁵ m/s. With one relaxation time, the current's spin polarisation is 3%, in favour of the minority spin.", "The remaining notes are on the crystal's structure and ground state.", "The magnetic order is undecided, since the lowest states are too close to rank with confidence."]}, "run_times": {"this_property": ["r²SCAN single point with band energies, 8 runs (10 atoms, 512 k-points, spin-polarised): from 29 s (bands at 340 k-points) to 2.1 min (bands at 320 k-points) on 16 vCPUs, summing to 9.4 min.", "BoltzTraP2, band interpolation and Boltzmann transport, 4 runs (10 atoms, 17 bands): from 7 s (50 irreducible k-points) to 14 s (680 irreducible k-points) on 4 vCPUs (AMD EPYC), summing to 39 s.", "Together these used 2.5 vCPU-hours."]}}